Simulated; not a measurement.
{"formula": "CuPO3", "space_group": "C2/m", "property": "effective masses", "method": {"name": "r²SCAN without spin–orbit coupling or phonons, as the bare bands' conductivity masses, averaged over each edge's carriers at 300 K", "program": "The DFT code and BoltzTraP2 26.3.1"}, "notes": ["A carrier's mass is the harmonic mean over directions.", "The distance to the next band is the least at one k-point, among the states within 0.1 eV of the edge.", "Values are capped at 50 mₑ. A heavier mass is only rough, and the interpolation's noise can make it far too light.", "Coordinates of k are in the reciprocal axes of the conventional cell.", "The remaining notes are on the crystal's structure and ground state.", "r²SCAN binds monovalent Cu in oxides too weakly against divalent Cu and the metal, by about 0.1 eV for each Cu atom in our test against measurement. So it makes Cu₂O unstable against CuO and Cu, though the real one is stable.", "r²SCAN puts Cu's and Ag's filled d levels too high, so such a compound's gap is typically 0.8 to 1.5 eV too narrow, and can close."], "caution": "Some of these results are doubtful; see the notes after them.", "structure": {"cell": {"a": 5.436, "b": 8.883, "c": 5.758, "beta": 84.55}, "sites": [["Cu", "4g", 0, 0.1474, 0], ["P", "4i", 0.3769, 0, 0.6808], ["O", "4i", 0.3286, 0, 0.4039], ["O", "8j", 0.201, 0.3552, 0.2009]], "relaxed_in": "r²SCAN", "starting_structure": "a calculated one from the Open Quantum Materials Database"}, "values": {"electron_mass_mₑ": 0.76, "electron_masses_by_direction_mₑ": {"at 4° from [10−1]": 0.5, "along [101]": 1.0, "along b": 1.1}, "electron_density_of_states_mass_mₑ": 0.8, "effective_density_of_conduction_states_at_300_K_per_cm3": 1.8e+19, "conduction_bottom_at": "Γ", "distance_to_the_next_conduction_band_eV": 2.78, "hole_mass_mₑ": 7.8, "hole_masses_by_direction_mₑ": {"along b": 3.1, "at 9° from [10−1]": 22, "at 12° from [101]": "over 50"}, "hole_density_of_states_mass_mₑ": 16, "effective_density_of_valence_states_at_300_K_per_cm3": 1.7e+21, "valence_top_at": "near k = (0.22, 1, 0.48)", "distance_to_the_next_valence_band_eV": 0.71}, "ground_state": {"method": "r²SCAN", "program": "dft", "energy_above_hull_meV_per_atom": 154, "magnetic_order": "none"}, "notes_on_the_results": {"notes": ["Holes, whose edge lies at a point near k = (0.22, 1, 0.48): 3.06 mₑ along b, 21.7 at 9° from [10−1] and 100 at 12° from [101], with a harmonic mean of 7.84. Their density-of-states mass, with all bands and valleys, is 16.4 mₑ. At the edge's own wavevector, the next band lies 0.79 eV lower. Among the states within 0.1 eV of the edge, that vertical distance falls to about 0.71 eV.", "The gap of these bands, 1.70 eV, is well under HSE06's with spin–orbit coupling, 3.06, so their edges may be other states than the real ones, or have other shapes.", "The remaining notes are on the crystal's structure and ground state.", "The crystal's relaxation moved far from the starting structure.", "Another structure of this formula, one from the Materials Project in space group R-3, lies 81 meV per atom below the crystal."], "on_the_method": {"known_error": "We have no test on bands as narrow as its holes', whose masses depend strongly on the functional, and whose real carriers often hop as small polarons."}}, "run_times": {"this_property": ["r²SCAN single point with band energies, 2 runs (10 atoms, 63 k-points): 7 s (bands at 1 k-point) and 16 s (bands at 116 k-points) on 4 vCPUs (Intel Xeon).", "r²SCAN single point with band energies, 4 runs (10 atoms, 63 k-points): from 7 s (bands at 292 k-points) to 21 s (bands at 320 k-points) on 16 vCPUs (Intel Xeon), summing to 51 s.", "BoltzTraP2, band interpolation and Boltzmann transport (10 atoms, 2 bands, 609 irreducible k-points): 9 s on 4 vCPUs (AMD EPYC).", "Together these used 16 vCPU-minutes."]}}